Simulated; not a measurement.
{"formula": "Ni2MnSn", "space_group": "Fm-3m", "property": "relaxed structure and ground state", "method": {"name": "PBEsol", "program": "VASP 6.6.1", "in_general": "The crystal is relaxed with density functional theory in VASP, a plane-wave PAW code, using PBEsol, a GGA functional, with spin. DFT starts from a learned potential's guess (PET-MAD or PET-OMat) where that lies near the starting structure, and from the starting structure too where the guess goes far. A few collinear magnetic orders are tried wherever a moment survives, and the relaxation keeps the starting symmetry unless such an order lowers it. All this is at 0 K, for perfectly ordered crystals, without zero-point energy, spin–orbit coupling, a Hubbard U or long-range dispersion forces. VASP gives the energies, forces and stresses, and our own optimiser moves the atoms and the cell, with the stress corrected for the finite cutoff."}, "values": {"volume_Å3_per_atom": 13.25, "density_g_per_cm3": 9.12, "formation_energy_eV_per_atom": -0.138, "band_gap_eV": 0.0, "magnetic_order": "ferromagnetic", "net_spin_moment_μB_per_formula_unit": 3.98, "largest_atomic_spin_moment_μB": 3.42}, "structure": {"cell": {"a": 5.963}, "sites": [["Ni", "8c", 0.25, 0.25, 0.25], ["Mn", "4a", 0, 0, 0], ["Sn", "4b", 0.5, 0.5, 0.5]], "relaxed_in": "PBEsol", "starting_structure": "a measured one from the Crystallography Open Database", "before_relaxation": {"space_group": "Fm-3m", "cell": {"a": 6.06}, "sites": [["Ni", "8c", 0.25, 0.25, 0.25], ["Mn", "4a", 0, 0, 0], ["Sn", "4b", 0.5, 0.5, 0.5]]}}, "measured": ["Measured at an unlisted temperature: a = 6.060 Å (Physica Status Solidi, Sectio A: Applied Research 76, K117, 1983; COD 1537755). The relaxed volume is 4.7% smaller."], "notes_on_the_results": {"notes": ["Relaxed Ni₂MnSn: space group Fm-3m, 4 atoms in the primitive cell, 13.25 Å³ per atom, 9.12 g/cm³", "Neighbours: Ni has 4 Mn at 2.58 Å, 4 Sn at 2.58 Å and 6 Ni at 2.98 Å. Mn has 8 Ni at 2.58 Å and 6 Sn at 2.98 Å. Sn has 8 Ni at 2.58 Å and 6 Mn at 2.98 Å.", "Formation energy: −0.138 eV per atom, from ferromagnetic fcc Ni (space group Fm-3m), α-Mn (space group I-43m, taken as ferrimagnetic, unlike the real metal) and white Sn (space group I4_1/amd; PBEsol puts this form 30 meV per atom lower than grey Sn).", "Magnetism: ferromagnetic, with a net moment of 3.98 μB per formula unit (μ₀M = 0.876 T). The moments within atomic spheres, whose radii are about 0.4 of each atom's shortest bond and so grow with it, are Ni 0.24, Mn 3.42 μB.", "This is the lowest state found from five collinear starts. On the structure relaxed from parallel spins, rougher runs with fewer k-points give the states these energies in meV per Mn, by the share of Mn–Mn pairs that are opposed: parallel, 0; 1/4 at 4.21 Å and half at 5.96 Å, +55; 2/3 at 4.21 Å and 1/3 at 5.96 Å, +64; half at 4.21 Å and all at 5.96 Å, +73. With each relaxed and with the full k-points, the best other state of short period lies 64 meV per Mn higher. An order that turns over less often, as with two layers up and two down, or unevenly, as with one spin in four, lies closer to parallel spins, at +55 meV per Mn in the rougher runs, but isn't counted as the best other state. The list leaves out further states, from +86 up.", "Band gap (PBEsol): none, so it is a metal. The density of states at the Fermi level, averaged over about 0.1 eV, is 0.65 per eV per atom. Its spin polarisation is 29%, in favour of the minority spin."]}, "run_times": {"this_calculation": ["VASP, PBEsol single point, 6 runs (spin-polarised): from 14 s (4 atoms, 5×5×5 k-mesh, light settings) to 3.3 min (8 atoms, 500 k-points) on 16 vCPUs, summing to 6.7 min.", "VASP, PBEsol single point, 2 runs (16 atoms, 128 k-points, spin-polarised, light settings): 3.5 to 4.4 min each on 32 vCPUs (AMD EPYC).", "The learned potential PET-OMat, finite-difference Hessian to precondition DFT's relaxation, 3 runs: from 10 s (4 atoms) to 14 s (8 atoms) on 4 vCPUs (AMD EPYC), summing to 34 s.", "VASP, PBEsol relaxation, 3 runs (spin-polarised): from 57 s (4 atoms, 7×7×7 k-mesh, 3 steps) to 4.1 min (8 atoms, 196 k-points, 4 steps) on 16 vCPUs, summing to 7.8 min.", "VASP, PBEsol single point with band energies (4 atoms, 13×13×13 k-mesh, bands at 83 k-points, spin-polarised): 84 s on 16 vCPUs (AMD EPYC).", "Together these used 8.5 vCPU-hours."]}}